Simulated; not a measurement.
{"formula": "MgCuAuIn", "space_group": "F-43m", "property": "plasma frequency and Fermi velocity", "method": {"name": "r²SCAN", "program": "The DFT code and BoltzTraP2 26.3.1", "known_error": "In our tests on 28 metals, its plasma frequencies missed the measured ones by 13% in the median and were mostly too high, most of all in the magnets Fe and FeSn, at 1.7 and 2.6 times the measured."}, "notes": ["BoltzTraP2 interpolated the bands from 104 irreducible k-points. The sums over the Fermi surface are at 300 K, without spin–orbit coupling. The plasma frequency is Drude's, unscreened. All electrons are taken to have one mean free path λ, which isn't calculated. Correlations that make electrons heavier are left out."], "structure": {"cell": {"a": 6.505}, "sites": [["Mg", "4a", 0, 0, 0], ["Cu", "4c", 0.25, 0.25, 0.25], ["Au", "4d", 0.75, 0.75, 0.75], ["In", "4b", 0.5, 0.5, 0.5]], "relaxed_in": "r²SCAN", "starting_structure": "a calculated one from the Open Quantum Materials Database"}, "values": {"plasma_frequency_eV": 8.05, "rms_fermi_velocity_1e5_m_per_s": 13.5, "resistivity_times_mean_free_path_1e-16_ohm_m2": 10.6}, "ground_state": {"method": "r²SCAN", "program": "dft", "energy_above_hull_meV_per_atom": 103, "magnetic_order": "none"}, "notes_on_the_results": {"notes": ["On their own k-mesh, these sums have 0.23 states per eV and atom at the Fermi level."]}, "run_times": {"this_property": ["r²SCAN single point with band energies, 3 runs (4 atoms, 9×9×9 k-mesh): from 5 s (bands at 45 k-points) to 35 s (bands at 320 k-points) on 4 vCPUs, summing to 47 s.", "BoltzTraP2, band interpolation and Boltzmann transport, 2 runs (4 atoms, 4 bands): 10 s (45 irreducible k-points) and 10 s (104 irreducible k-points) on 4 vCPUs (AMD EPYC).", "Together these used 4.5 vCPU-minutes."]}}